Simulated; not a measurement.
{"formula": "La2O2(CO3)", "space_group": "C2/c", "property": "effective masses", "method": {"name": "r²SCAN without spin–orbit coupling or phonons, as the bare bands' conductivity masses, averaged over each edge's carriers at 300 K", "program": "The DFT code and BoltzTraP2 26.3.1", "known_error": "In our tests against HSE06 with spin–orbit coupling, r²SCAN's mean masses were 8% off for the electrons of 12 semiconductors and 13% off for the holes of nine, which were mostly too light."}, "notes": ["A carrier's mass is the harmonic mean over directions.", "The distance to the next band is the least at one k-point, among the states within 0.1 eV of the edge.", "Coordinates of k are in the reciprocal axes of the conventional cell.", "The remaining notes are on the crystal's structure and ground state.", "The gap in r²SCAN is typically 20 to 30% too narrow, by our tests."], "structure": {"cell": {"a": 12.234, "b": 7.064, "c": 16.494, "beta": 104.3}, "sites": [["La", "8f", 0.0518, 0.0871, 0.4051], ["La", "8f", 0.1136, 0.4185, 0.5969], ["La", "8f", 0.2164, 0.419, 0.9055], ["C", "4e", 0, 0.804, 0.25], ["C", "8f", 0.1931, 0.223, 0.2498], ["O", "4e", 0, 0.9851, 0.25], ["O", "8f", 0.0235, 0.2838, 0.8205], ["O", "8f", 0.0667, 0.4157, 0.4475], ["O", "8f", 0.103, 0.0815, 0.559], ["O", "8f", 0.1248, 0.2682, 0.1799], ["O", "8f", 0.1743, 0.2658, 0.321], ["O", "8f", 0.2168, 0.3677, 0.7514], ["O", "8f", 0.2296, 0.0844, 0.9408]], "relaxed_in": "r²SCAN", "starting_structure": "a calculated one from the Materials Project"}, "values": {"electron_mass_mₑ": 1.5, "electron_masses_by_direction_mₑ": {"along a": 1.1, "along b": 1.1, "normal to the ab plane": 5.0}, "electron_density_of_states_mass_mₑ": 2.4, "effective_density_of_conduction_states_at_300_K_per_cm3": 9.5e+19, "conduction_bottom_at": "near k = (0, 0, 0.31)", "distance_to_the_next_conduction_band_eV": 0.0, "hole_mass_mₑ": 2.2, "hole_masses_by_direction_mₑ": {"along b": 1.6, "along a": 1.6, "normal to the ab plane": 8.4}, "hole_density_of_states_mass_mₑ": 3.6, "effective_density_of_valence_states_at_300_K_per_cm3": 1.7e+20, "valence_top_at": "near k = (0, 0, 0.31)", "distance_to_the_next_valence_band_eV": 0.0}, "ground_state": {"method": "r²SCAN", "program": "dft", "energy_above_hull_meV_per_atom": 0, "magnetic_order": "none"}, "run_times": {"this_property": ["r²SCAN single point with band energies, 6 runs (48 atoms, 15 k-points): from 10 s (bands at 2 k-points) to 3.8 min (bands at 320 k-points) on 16 vCPUs (AMD EPYC), summing to 12 min.", "BoltzTraP2, band interpolation and Boltzmann transport (48 atoms, 14 bands, 323 irreducible k-points): 5 s on 4 vCPUs (AMD EPYC).", "Together these used 3.1 vCPU-hours."]}}